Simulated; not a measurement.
{"formula": "Ag4Br2Cl2F", "space_group": "C2/m", "property": "magnetic ordering temperature, exchange couplings and magnons", "method": {"name": "r²SCAN linear response, with a classical Monte Carlo", "program": "The DFT code and UppASD 6.0.2"}, "notes": ["These values belong to the calculated collinear order, which may well not be the real one, and another order would have others.", "The spins are turned slightly, with all the electrons free to relax, and the energy is mapped on E = −Σ J e·e over pairs of unit vectors, so a positive J favours parallel spins.", "The Curie–Weiss temperature is much rougher than an ordering temperature, and can have the wrong sign where couplings compete.", "A coupling's neighbours are the number of such pairs that an atom of its first site has, on average.", "An element's sites are numbered as they come in the structure.", "The remaining notes are on the crystal's structure and ground state.", "Without a U, r²SCAN+rVV10 can turn an insulating oxide or halide with moments into a metal.", "r²SCAN+rVV10 can give a metal moments that are too large, or that the real one lacks, and can choose the wrong order."], "caution": "Some of these results are doubtful; see the notes after them.", "structure": {"cell": {"a": 12.686, "b": 3.88, "c": 9.179, "beta": 120.9}, "sites": [["Ag", "4i", 0.196, 0, 0.2949], ["Ag", "4i", 0.4116, 0, 0.0748], ["Br", "4i", 0.1942, 0, 0.7918], ["Cl", "4i", 0.4041, 0, 0.6289], ["F", "2a", 0, 0, 0]], "relaxed_in": "r²SCAN+rVV10", "starting_structure": "a calculated one from the Alexandria database"}, "values": {"curie_temperature_K": 38, "mean_field_temperature_K": 75, "curie_weiss_temperature_K": 64, "model_keeps_the_order": true, "magnon_bandwidth_meV": 726, "mean_spins_with_what_they_induce_μB": {"Ag1": 0.13, "Ag2": 0.08, "Br": 0.09, "Cl": 0.06}, "chief_couplings": [{"pair": "Ag2–Cl", "distance_Å": 2.52, "neighbours": 1, "J_meV": 3.21}, {"pair": "Ag1–Cl", "distance_Å": 2.6, "neighbours": 2, "J_meV": 3.71}, {"pair": "Ag1–Cl", "distance_Å": 2.84, "neighbours": 1, "J_meV": 0.44}, {"pair": "Ag2–Br", "distance_Å": 2.64, "neighbours": 1, "J_meV": 3.18}, {"pair": "Ag2–Br", "distance_Å": 2.96, "neighbours": 2, "J_meV": 2.04}, {"pair": "Ag1–Br", "distance_Å": 2.73, "neighbours": 2, "J_meV": 7.03}, {"pair": "Ag1–Ag2", "distance_Å": 5.68, "neighbours": 2, "J_meV": 3.17}, {"pair": "Ag1–Ag1", "distance_Å": 3.88, "neighbours": 2, "J_meV": -2.25}]}, "ground_state": {"method": "r²SCAN+rVV10", "program": "dft", "energy_above_hull_meV_per_atom": 13, "magnetic_order": "ferromagnetic", "kind_of_order_is_decided_in_this_method": false}, "notes_on_the_results": {"notes": ["No d or f shell in it has a moment of over 0.25 μB, so the model takes the atoms with the largest moments for its spins. Such moments needn't act as rigid spins, so its temperatures may be far off.", "An oxide or a halide without a gap is often a false metal, whose couplings can be far from the real crystal's.", "In this calculation it is a metal. Divalent silver is like divalent copper, for which KCuF₃ came out over four times too warm, and it has hardly been tested here.", "All of one atom's couplings add up to: Ag1 +18.0, Ag2 +13.9, Br +25.9, Cl +15.9 meV. The model fades them out between 12 and 24 Å, and each sum is of the faded ones, though the chief couplings are given whole. Couplings that aren't listed change these sums markedly.", "In the model this order is stable against every small turn, so no spiral, canting or other order lies lower.", "Moments this small change their size as they turn, which the model leaves out, so the temperatures may be wrong by a factor of two or more. Couplings that oppose this order cancel 34% of those that favour it. The Monte Carlo's figure is sensitive to errors in that share.", "The magnons are from linear spin-wave theory without anisotropy, and the stiffness D of ħω = Dq² is 181 meV Å², the geometric mean of three principal values that run from 77 to 410. That is an exchange stiffness A of 0.27 pJ/m. But the long waves depend too much on distant couplings for that to be given as a value. The higher magnons would be broadened by the electrons' spin flips. The model holds these small moments at a fixed size, so its magnons may be far off.", "The response is on a k-mesh of 525 points, with a smearing of 0.1 eV.", "A metal's distant couplings converge slowly. In our test on 142 metals of up to 16 atoms, by the force theorem, a k-mesh 1.5 times as fine, with the couplings faded out by 36 Å, changed the mean-field temperature by a median 1%. It changed those stiffnesses and magnon speeds that we would give as values by a median 3%, and one in ten by over 14%, and it reversed the order's stability against small turns in 9 of the metals.", "The remaining notes are on the crystal's structure and ground state.", "The crystal's relaxation moved far from the starting structure.", "The magnetic order is undecided, since the lowest states are too close to rank with confidence."]}, "run_times": {"this_property": ["r²SCAN single point (9 atoms, 108 k-points, spin-polarised, light settings): 7 s on 4 vCPUs (AMD EPYC).", "r²SCAN single point with exchange couplings (9 atoms, 525 k-points, spin-polarised): 5.1 min on 16 vCPUs (Intel Xeon).", "UppASD, classical Heisenberg Monte Carlo temperature scan with the model's ground state and spin waves (8 spins and 9,589 couplings per cell, supercells of some thousands of spins): 5.5 min on 4 vCPUs (AMD EPYC).", "Together these used 1.7 vCPU-hours."]}}